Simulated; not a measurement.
{"series": "Knocking F, kicked with any ligands of its own, off bare Si(100), with buckled dimers (p(2×2)), along the normal, after a modification (6 in the cell, or 5.1 per nm²)", "what_changes": "the modifier, and with it the site", "about": "These values are gathered from the members' own records, and the series may have further members that aren't given here. A pair of members is compared in the methods that have both. The methods disagree on it if two put it in opposite orders, each by more than any stated margin, and it's otherwise too close to tell if one is within that margin. Signs are counted likewise. A percentage is null where the mean size is within the margin. Agreement between methods doesn't show that they're right.", "quantities": [{"quantity": "the least kick that takes it off, in eV", "methods_and_checks": ["Molecular dynamics in r²SCAN in VASP, on few k-points, with each threshold found to within 3%. Where surfaces are compared, each has one site, chosen for its few bonds to the host, and beside a foreign atom if any is. It needn't be the easiest site. A group's atoms all get the same velocity, and the threshold for a recoil of just one of them could be quite different. A sample was searched again in other functionals. Three thresholds in r²SCAN were checked against electron-beam damage. A threshold's largest part is the energy to free an atom, which was checked by 24 elements' cohesive energies, without zero-point or spin–orbit terms. In r²SCAN those are a mean of 0.36 eV (6%) off, and the differences between elements 0.51 eV (25%), of which 94% have the right sign. The three thresholds meet the marks that were set beforehand, but those differences miss theirs, of 20%, so a comparison between elemental solids is rough."], "members": [{"member": "added F: F from atom 72, with 1 bond to Si", "r²SCAN": 6.78}, {"member": "added HF: F from atom 75, with 1 bond to Si", "r²SCAN": 7.66}]}, {"quantity": "the frozen removal energy, in eV", "methods_and_checks": ["In VASP, on few k-points. The energy to take the kicked atoms far away with every atom frozen, theirs and the slab's, as single points on the r²SCAN structure. The slab and the free atoms are each neutral, and each the lowest that a few starting spins led to. The other methods start from r²SCAN's electronic states, and only rVV10 has long-range dispersion. Nothing relaxes, so it's more than a desorption energy. It can't be measured."], "members": [{"member": "added F: F from atom 72, with 1 bond to Si", "r²SCAN": 5.72, "r²SCAN+rVV10": 5.76, "PBEsol": 6.08, "RPBE": 5.5, "HSE06": 5.62}, {"member": "added HF: F from atom 75, with 1 bond to Si", "r²SCAN": 6.22, "r²SCAN+rVV10": 6.27, "PBEsol": 6.54, "RPBE": 5.91, "HSE06": 6.09}], "agreement": {"margin": 0.1, "all methods": {"on_each_member's_sign": {"agree": 2, "disagree": 0}, "on_each_pair's_order": {"agree": 1, "disagree": 0}}, "r²SCAN+rVV10 against r²SCAN": {"on_each_member's_sign": {"agree": 2, "disagree": 0}, "on_each_pair's_order": {"agree": 1, "disagree": 0}, "mean_difference": 0.045, "mean_absolute_difference_as_percent_of_the_mean_size": 0.8, "mean_absolute_difference_in_changes_between_members_as_percent_of_their_mean_size": 2.0}, "PBEsol against r²SCAN": {"on_each_member's_sign": {"agree": 2, "disagree": 0}, "on_each_pair's_order": {"agree": 1, "disagree": 0}, "mean_difference": 0.34, "mean_absolute_difference_as_percent_of_the_mean_size": 5.7, "mean_absolute_difference_in_changes_between_members_as_percent_of_their_mean_size": 8.0}, "RPBE against r²SCAN": {"on_each_member's_sign": {"agree": 2, "disagree": 0}, "on_each_pair's_order": {"agree": 1, "disagree": 0}, "mean_difference": -0.265, "mean_absolute_difference_as_percent_of_the_mean_size": 4.4, "mean_absolute_difference_in_changes_between_members_as_percent_of_their_mean_size": 18.0}, "HSE06 against r²SCAN": {"on_each_member's_sign": {"agree": 2, "disagree": 0}, "on_each_pair's_order": {"agree": 1, "disagree": 0}, "mean_difference": -0.115, "mean_absolute_difference_as_percent_of_the_mean_size": 1.9, "mean_absolute_difference_in_changes_between_members_as_percent_of_their_mean_size": 6.0}}}]}